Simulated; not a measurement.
{"property": "migration barrier, by several methods", "host": "ZnO", "host_structure": "wurtzite", "defect": "interstitial Fe", "charge": 3, "unpaired_electrons": 5, "definition": "The highest point of the lowest path that was found on which the guest can travel without end in at least one direction, counted from the defect's lowest form (a form is a relaxed local minimum), at a fixed charge and spin. As for diffusion in equilibrium, the path needn't pass through that form, though a guest that starts there has to get out of it first. The guest may take a host atom's site while that atom stays beside it (within 3.3 Å for the lowest form, unless the path has a lower one, and about 4.7 Å on the way, or 0.3 Å more in the larger cell). It leaves out the energy to form the defect, and any trapping at others. That path is r²SCAN's, for travel within the (0 0 1) plane. A rough first look in r²SCAN tried the charges +3, +2, +1 and 0, and set aside 0, for which it had no lowest form that held its carriers. This one was taken as the lowest of the rest over part of the gap. It needn't be the stable one at a given Fermi level.", "in_every_method": "The structures are r²SCAN's, in fixed supercells on the host's r²SCAN lattice, and the other methods' values are at those. A method shares the doubts of those that it builds on. There is no zero-point, thermal or spin–orbit term, and the two functionals have no added dispersion term. The number of unpaired electrons is held. A charged cell has a uniform background, and no correction, which would nearly cancel in a barrier.", "check_against_measurements": "The only measured barriers of interstitials in oxides were of H, Li and He in TiO₂, SnO₂ and In₂O₃. The methods agreed far better with each other than with those. The search can miss a lower form or path, which no later method would mend, and a measured barrier can include trapping or be along a harder direction.", "methods": [{"method": "r²SCAN", "program": "dft", "how": "Plane-wave PAW DFT, on the host's r²SCAN lattice, with the supercell fixed and all atoms free. Forms were relaxed from many starts and joined by climbing-image elastic bands, in r²SCAN at 420 eV, in 96 sites with one mean-value k-point. The search then went on from its low forms and hops in 300 sites with one mean-value k-point. In all it took 133 relaxations and 101 bands in r²SCAN. r²SCAN's barrier is from single points on the deciding structures, at 520 eV with 2×2×2 k-points. Those runs were made earlier, and aren't among the times below.", "known_error": "It missed 5 measured barriers in oxides by 0.42 eV on average (at worst 1.16 too low).", "doubts": ["Some of these results are doubtful; see the notes after them."], "barrier_eV": 1.08, "notes_on_the_results": {"doubts": ["In r²SCAN a form with the displaced host atom further from the guest, or the host further rearranged, lies up to 0.3 eV below the lowest compact form. It isn't the zero here, so the barrier may be too low by that much, or the defect may break up before it travels."]}}, {"method": "HSE06", "program": "dft", "how": "r²SCAN's value, plus the change from r²SCAN to HSE06 in self-consistent single points, in 96 sites at 520 eV with one mean-value k-point.", "known_error": "It missed 5 measured barriers in oxides by 0.44 eV on average (at worst 1.17 too low).", "barrier_eV": 1.21}, {"method": "RPA+ on r²SCAN's orbitals", "program": "dft", "how": "r²SCAN's value, plus the change from r²SCAN to exact exchange with random-phase correlation and a local short-range correction, evaluated once on r²SCAN's orbitals. That is for the whole cell of 96 sites at 500 eV, without the cores' correlation, at the one k-point (½, ½, 0).", "known_error": "It missed 5 measured barriers in oxides by 0.47 eV on average (at worst 1.16 too low). Another k-point moved its change by up to 0.24 eV in a test with a small gap, and by 0.03 or less in four others.", "barrier_eV": 1.24, "each_run_with_its_scf": ["48.9 minutes on 32 vCPUs, with 38 GiB", "51.7 minutes on 32 vCPUs, with 38 GiB"]}, {"method": "RPA+ on HSE06's orbitals", "program": "dft", "how": "HSE06's value, plus the change from HSE06 to exact exchange with random-phase correlation and a local short-range correction, evaluated once on HSE06's orbitals. That is for the whole cell of 96 sites at 500 eV, without the cores' correlation, at the one k-point (½, ½, 0).", "known_error": "It missed 5 measured barriers in oxides by 0.47 eV on average (at worst 1.16 too low). Other k-points moved its change by up to 0.05 eV in five hops in Si and Ge.", "barrier_eV": 1.27, "each_run_with_its_scf": ["58.3 minutes on 60 vCPUs, with 52 GiB", "36.4 minutes on 60 vCPUs, with 52 GiB"]}, {"method": "CCSD(T) embedded in RPA+", "program": "dft", "how": "The value in RPA+ on HSE06's orbitals, plus the change when coupled cluster with singles, doubles and perturbative triples replaces it for 45 electrons on and around 1 Fe and 4 O, in the same cell and at the same k-point. It keeps about 8 to 11 virtual natural orbitals for each occupied one, with an MP2 correction for more. The rest of the crystal stays in RPA+.", "known_error": "It missed 5 measured barriers in oxides by 0.46 eV on average (at worst 1.13 too low). A larger region or more virtual orbitals moved it by up to 0.03 eV in five simple closed-shell hops.", "barrier_eV": 1.3, "each_run_with_its_scf_and_rpa": ["125.9 minutes on 60 vCPUs, with 53 GiB", "112.2 minutes on 60 vCPUs, with 52 GiB"]}], "warnings_in_those_runs": {"correlation_precision": "With these settings, the correlated method runs partly below double precision."}, "structures": {"about": "r²SCAN's places in the smaller cell, in Å, of the atoms near the change, at the minimum and then at the saddle, where like atoms are paired by nearness. The saddle needn't lie beside the minimum, so the arrows needn't show a single hop, and an atom's periodic image may be nearer to the guest than the place that is shown. A star marks CCSD(T)'s region.", "unit_cell_ang": [[3.235, 0.0, 0.0], [-1.618, 2.802, 0.0], [0.0, 0.0, 5.211]], "supercell_ang": [[0.0, 0.0, 10.422], [0.0, 11.207, 0.0], [-9.705, -5.603, 0.0]], "atoms": ["Fe* 0.00 0.00 0.00 → 0.81 0.44 0.38", "O* -0.06 0.05 1.88 → 0.00 0.10 2.00", "O* 1.50 -0.83 -0.77 → 1.60 -0.80 -0.74", "O* -0.13 1.83 -0.56 → 0.02 1.89 -0.53", "O* -1.59 -0.73 -0.84 → -1.78 -0.86 -0.94", "O 3.17 0.05 1.76 → 3.04 0.07 1.71", "Zn 3.21 0.07 -0.20 → 3.42 0.04 -0.25", "Zn -1.40 1.28 -1.94 → -1.21 0.86 -1.59", "Zn 1.56 2.88 -0.18 → 1.69 3.03 -0.18", "Zn 1.63 -0.91 2.48 → 1.64 -1.00 2.63", "O 1.55 2.86 1.82 → 1.54 2.81 1.80", "Zn -0.03 1.97 2.52 → -0.07 2.04 2.65", "O 3.15 1.93 -0.82 → 3.17 1.91 -0.79", "Zn -1.74 -0.90 2.47 → -1.70 -0.89 2.43", "Zn 1.59 -2.77 -0.19 → 1.61 -2.73 -0.18", "Zn -1.67 -2.75 -0.20 → -1.63 -2.68 -0.21", "Zn 1.50 -0.83 -2.79 → 1.50 -0.83 -2.77"]}, "run_times": ["r²SCAN single point, in the DFT code, 2 runs (97 atoms): 19 to 20 s each on 16 vCPUs (AMD EPYC).", "HSE06 single point, in the DFT code, 2 runs (97 atoms): 150 to 157 s each on 16 vCPUs (AMD EPYC).", "RPA+ single point on r²SCAN's orbitals, in the DFT code, 2 runs (97 atoms): 2,936 to 3,106 s each on 32 vCPUs (AMD EPYC).", "RPA+ single point on HSE06's orbitals, in the DFT code, 2 runs (97 atoms): 2,185 to 3,500 s each on 60 vCPUs (AMD EPYC, Intel Xeon).", "CCSD(T) within RPA+ single point on HSE06's orbitals, in the DFT code, 2 runs (97 atoms): 6,734 to 7,555 s each on 60 vCPUs (Intel Xeon)."]}